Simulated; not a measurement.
{"formula": "CuTeF6", "space_group": "P-1", "property": "relaxed structure and formation energy", "method": {"name": "r²SCAN", "program": "our DFT code", "known_error": "On oxides and halides in our tests, it missed measured formation enthalpies by 0.07 eV per atom and volumes by 1% on average. Its competing phases and elements may have used any of our builds. Put on one zero, their energies agreed within 0.13 meV per atom in nine of ten, but about one magnetic run in fifty ended in another state."}, "notes": ["The values with spin–orbit coupling rest on a further run, with no atom moved and the spins started along c. All the others leave it out. In our tests on six compounds, our DFT code and VASP differed by 0.01 eV per atom on average in the coupling's effect on the formation energy.", "The hull is built from a list of measured and predicted phases of these elements, in the same method. Most of those were relaxed by a learned potential and then loosely by DFT, which in a few left the potential's cell as it was.", "In our tests the cohesive energies of 22 transition metals missed by 0.4 eV per atom on average, and a compound carries its elements' errors in proportion.", "A label such as F1 counts that element's sites, in the structure's order.", "The formation energy is relative to fcc Cu, trigonal Te and F₂ molecules.", "Our list of phases has no other structure of this formula, so none was compared.", "Its gap is called direct or indirect in the zone of the magnetic cell, which is twice as large as the crystal's primitive cell and folds its bands.", "r²SCAN can choose the wrong magnetic order, or give one to a crystal that really has none."], "caution": "Some of these results are doubtful; see the notes after them.", "values": {"formation_energy_eV_per_atom": -1.963, "energy_above_hull_meV_per_atom": 119, "cohesive_energy_eV_per_atom": 3.39, "band_gap_eV": 0.26, "gap_is_direct": false, "least_direct_gap_eV": 0.59, "density_g_per_cm3": 4.39, "volume_Å3_per_atom": 14.42, "magnetic_order": "antiferromagnetic", "kind_of_order_is_decided_in_this_method": true, "net_moment_μB_per_formula_unit": 0.0, "formation_energy_with_spin_orbit_eV_per_atom": -1.952, "band_gap_with_spin_orbit_eV": 0.25, "dimensions_of_bonding": 3, "is_polar": false, "nearest_neighbours_Å": {"Cu–F": 1.94, "Te–F": 2.03}, "neighbours": {"Cu": "6 F (4 at 1.94 and 2 at 2.21 Å) [CuF₆ octahedron, uneven bonds]", "Te": "6 F (2 at 2.03, 2 at 2.09 and 2 at 2.10 Å) [TeF₆ octahedron]", "F1": "1 Cu at 1.94 Å and 1 Te at 2.09 Å (Cu–F–Te 143°)", "F2": "1 Cu at 1.94 Å and 1 Te at 2.10 Å (Cu–F–Te 141°)", "F3": "1 Te at 2.03 Å and 1 Cu at 2.21 Å (Te–F–Cu 141°)"}, "lowest_mixture_of_other_formulas": [{"formula": "TeF4", "space_group": "P2_12_12_1", "share_of_atoms": 0.625, "formation_energy_eV_per_atom": -2.231, "structure_is_from": "the Materials Project"}, {"formula": "CuF2", "space_group": "P2_1/c", "share_of_atoms": 0.375, "formation_energy_eV_per_atom": -1.833, "structure_is_from": "the Materials Project"}], "energy_above_that_mixture_meV_per_atom": 119}, "structure": {"cell": {"a": 5.199, "b": 5.235, "c": 5.59, "alpha": 62.84, "beta": 89.69, "gamma": 62.12}, "sites": [["Cu", "1a", 0, 0, 0], ["Te", "1f", 0.5, 0, 0.5], ["F", "2i", 0.1234, 0.1199, 0.2402], ["F", "2i", 0.2346, 0.1319, 0.7547], ["F", "2i", 0.395, 0.4842, 0.2586]], "relaxed_in": "r²SCAN", "before_relaxation": {"source": "a calculated one from the Open Quantum Materials Database", "space_group": "R-3", "cell": {"a": 4.851, "c": 13.974}, "sites": [["Cu", "3a", 0, 0, 0], ["Te", "3b", 0, 0, 0.5], ["F", "18f", 0.0027, 0.3236, 0.7489]]}}, "notes_on_the_results": {"notes": ["DFT reaches this structure both by itself and after a learned potential has taken the relaxation's first steps. No distortion of lower symmetry was looked for, except any that an order of spins or orbitals brings, so the crystal may be unstable against one.", "The crystal's relaxation began in space group R-3 with 8 atoms in the primitive cell, and didn't keep that symmetry.", "Through its 6 F, Cu shares corners with 6 Te. Through its 6 F, Te shares corners with 6 Cu.", "Without a U, the gap in r²SCAN of a compound with moments on an open d shell can be several times too narrow."]}, "run_times": {"relaxation_and_ground_state": ["The learned potential PET-MAD, first guess at the structure, which DFT may not use (8 atoms): 25 s on 4 vCPUs (AMD EPYC).", "Our DFT code, r²SCAN single point, 10 runs (8 atoms): from 6 s (4×4×4 k-mesh, spin-polarised) to 16 s (162 k-points, spin-polarised, light settings) on 4 vCPUs, summing to 94 s.", "Our DFT code, r²SCAN single point, 11 runs (spin-polarised): from 5 s (16 atoms, 108 k-points, light settings) to 20 s (16 atoms, 200 k-points, light settings) on 16 vCPUs (AMD EPYC), summing to 2.2 min.", "Our DFT code, r²SCAN relaxation, 6 runs (spin-polarised): from 5 s (8 atoms, 5×5×5 k-mesh, 2 steps) to 71 s (8 atoms, 7×7×7 k-mesh, 16 steps) on 16 vCPUs (AMD EPYC), summing to 3.4 min.", "Our DFT code, r²SCAN single point with band energies, 4 runs (16 atoms, spin-polarised): from 10 s (60 k-points, bands at 14 k-points) to 29 s (168 k-points, bands at 276 k-points) on 16 vCPUs (AMD EPYC), summing to 73 s.", "Our DFT code, r²SCAN+SOC single point with band energies (16 atoms, 60 k-points, bands at 14 k-points): 30 s on 16 vCPUs (AMD EPYC).", "Together these used 2.1 vCPU-hours."]}}